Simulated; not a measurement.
{"formula": "CrPd12Sn3", "space_group": "P4/mmm", "property": "relaxed structure and formation energy", "method": {"name": "r²SCAN", "program": "dft", "known_error": "On magnetic metals in our tests, it missed measured formation enthalpies by 0.08 eV per atom and volumes by 2% on average. Its competing phases and elements may have used any of our builds. Put on one zero, their energies agreed within 0.13 meV per atom in nine of ten, but about one magnetic run in fifty ended in another state."}, "notes": ["A learned potential took the relaxation's first steps, and DFT finished it. No distortion of lower symmetry was looked for, except any that an order of spins or orbitals brings, so the crystal may be unstable against one.", "The values with spin–orbit coupling rest on a further run, with no atom moved and the spins started along c. All the others leave it out.", "The hull is built from a list of measured and predicted phases of these elements, in the same method. Most of those were relaxed by a learned potential and then loosely by DFT, which in a few left the potential's cell as it was.", "In our tests the cohesive energies of 22 transition metals missed by 0.4 eV per atom on average, and a compound carries its elements' errors in proportion.", "The states at the Fermi level are averaged over about 0.1 eV.", "A label such as Pd1 counts that element's sites, in the structure's order.", "Our list of phases has no other structure of this formula, so none was compared.", "r²SCAN puts the magnetic metals Cr, Fe and Co too low in energy beside many of their compounds, so one that has been made can seem unstable, most of all where that element is among its competing phases. In our tests, the formation energies of CoSb, Co₂P, Zr₂Co, HfCo₂, FeGe, FeSi and Cr₃Si lay about 0.1 to 0.2 eV per atom above measured ones, but those of Pt's alloys with Cr or Fe (CrPt₃, FePt, FePt₃ and Fe₃Pt) lay about as far below. r²SCAN puts grey tin, the reference for Sn, about 0.1 eV per atom too far below white tin, the metal (against the real difference in Mehl et al., arXiv:2010.07168). So a metal's formation energy can be about 0.1 eV too high for each Sn atom, as our fit to measured intermetallics also finds, with a wide scatter. That changes its energy above the hull only where elemental Sn is a competing phase.", "r²SCAN can give a metal moments that are too large, or that the real one lacks, and can choose the wrong order."], "values": {"formation_energy_eV_per_atom": -0.4, "energy_above_hull_meV_per_atom": 15, "cohesive_energy_eV_per_atom": 4.3, "band_gap_eV": 0.0, "states_at_fermi_level_per_eV_per_atom": 0.55, "unenhanced_sommerfeld_coefficient_mJ_per_K2_per_mol_of_atoms": 1.29, "density_g_per_cm3": 11.13, "volume_Å3_per_atom": 15.71, "magnetic_order": "antiferromagnetic", "kind_of_order_is_decided_in_this_method": true, "net_moment_μB_per_formula_unit": 0.0, "formation_energy_with_spin_orbit_eV_per_atom": -0.395, "band_gap_with_spin_orbit_eV": 0.0, "states_at_fermi_level_with_spin_orbit_per_eV_per_atom": 0.55, "dimensions_of_bonding": 3, "is_polar": false, "nearest_neighbours_Å": {"Cr–Pd": 2.75, "Pd–Pd": 2.75, "Pd–Sn": 2.82}, "neighbours": {"Cr": "12 Pd (8 at 2.75 and 4 at 2.82 Å) [cuboctahedron]", "Pd1": "8 Pd at 2.75 Å and 4 Cr at 2.82 Å [cuboctahedron]", "Pd2, Pd3 and Pd5": "4 Sn at 2.82 to 2.83 Å and 8 Pd at 2.82 to 2.83 Å [cuboctahedron]", "Pd4": "2 Cr at 2.75 Å, 8 Pd (2 at 2.75 and 6 at 2.82 Å) and 2 Sn at 2.82 Å [cuboctahedron]", "Sn1 and Sn2": "12 Pd at 2.82 to 2.83 Å [cuboctahedron]"}, "shortest_distances_of_other_pairs_Å": {"Cr–Sn": 3.89, "Cr–Cr": 3.99, "Sn–Sn": 3.99}, "lowest_mixture_of_other_formulas": [{"formula": "Pd3Sn", "space_group": "Pm-3m", "share_of_atoms": 0.75, "formation_energy_eV_per_atom": -0.5, "structure_is_from": "the Materials Project"}, {"formula": "CrPd3", "space_group": "Pm-3m", "share_of_atoms": 0.25, "formation_energy_eV_per_atom": -0.161, "structure_is_from": "the Materials Project"}], "energy_above_that_mixture_meV_per_atom": 15}, "structure": {"cell": {"a": 3.989, "c": 15.805}, "sites": [["Cr", "1a", 0, 0, 0], ["Pd", "1c", 0.5, 0.5, 0], ["Pd", "1d", 0.5, 0.5, 0.5], ["Pd", "2h", 0.5, 0.5, 0.2464], ["Pd", "4i", 0, 0.5, 0.1202], ["Pd", "4i", 0, 0.5, 0.3729], ["Sn", "1b", 0, 0, 0.5], ["Sn", "2g", 0, 0, 0.2462]], "relaxed_in": "r²SCAN", "before_relaxation": {"source": "a calculated one from the Alexandria database", "space_group": "P4/mmm", "cell": {"a": 4.019, "c": 15.945}, "sites": [["Cr", "1a", 0, 0, 0], ["Pd", "1c", 0.5, 0.5, 0], ["Pd", "1d", 0.5, 0.5, 0.5], ["Pd", "2h", 0.5, 0.5, 0.2462], ["Pd", "4i", 0, 0.5, 0.1195], ["Pd", "4i", 0, 0.5, 0.3727], ["Sn", "1b", 0, 0, 0.5], ["Sn", "2g", 0, 0, 0.2454]]}}, "notes_on_the_results": {"notes": ["The formation energy is relative to antiferromagnetic bcc Cr, fcc Pd (ferromagnetic in r²SCAN, unlike the real metal; the moments lower that metal by about 10 meV per Pd atom) and grey Sn."]}, "run_times": {"relaxation_and_ground_state": ["The learned potential PET-OMat, first guess at the structure, which DFT may not use (16 atoms): 9 s on 4 vCPUs (AMD EPYC).", "r²SCAN single point (16 atoms, 32 k-points, spin-polarised): 16 s on 4 vCPUs (AMD EPYC).", "r²SCAN single point, 10 runs (spin-polarised): from 10 s (16 atoms, 196 k-points, light settings) to 67 s (32 atoms, 324 k-points) on 16 vCPUs, summing to 4.7 min.", "r²SCAN relaxation, 2 runs (spin-polarised): 21 s (16 atoms, 196 k-points, 5 steps) and 45 s (32 atoms, 100 k-points, 4 steps) on 16 vCPUs (AMD EPYC).", "r²SCAN single point with band energies (32 atoms, 324 k-points, bands at 65 k-points, spin-polarised): 1.9 min on 16 vCPUs (AMD EPYC).", "r²SCAN single point with density of states (32 atoms, 49 k-points, 392-point k-mesh for the density of states, spin-polarised): 60 s on 16 vCPUs (AMD EPYC).", "r²SCAN+SOC single point with density of states (32 atoms, 49 k-points, 392-point k-mesh for the density of states): 3.0 min on 16 vCPUs (AMD EPYC).", "Together these used 3.1 vCPU-hours."]}}